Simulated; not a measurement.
{"material": "Sb(0001) on Sc₂Si₂O₇(110) (thortveitite structure)", "family": "metal films on oxides and halides", "design": {"metal": "Sb(0001)", "substrate": "Sc2Si2O7(110)"}, "interface": "Sb(0001) on Sc₂Si₂O₇(110) (thortveitite structure)", "metal_structure": "α-arsenic", "model": "A clean film on a clean face, at 0 K. It is strained to a common cell with at least six of its atoms to a layer, and never to a smaller one or a multiple of that, even where the two lattices match, so it usually meets the face at many different sites. The work of adhesion is the work to part them, or twice the metal's surface energy if that is less. The contact angle follows from it by the Young–Dupré equation.", "method": "r²SCAN+rVV10 with PAW at 450 eV, in the DFT code. The learned potential PET-MAD searched for the face's reconstruction and the film's placing, and DFT relaxed the lowest that it found, with the ceramic's lower half held and the film's outer layers rigid. There is no dipole correction. Each material's crystal and surface energy, and an insulator's band edges, were calculated once beforehand, and aren't among this design's timed runs.", "check_against_measurements": {"summary": "The work of adhesion was compared with published wetting, mostly read at second hand (Harding 1970, Ogino 1973, Li 1992, Gladkikh 2015, and others). Nearly all is of liquid drops, whose works were divided by 0.78, the median ratio of the liquids' measured tensions to the calculated surface energies. On 46 pairs, changes were 0.73 J/m² off, against 0.84 for predicting none, but changes of substrate alone were no better than predicting none, and Fe, Co and Ni on silica came out about 1 J/m² too low. So the least change is supported only for a change of metal. A single contact angle, fitted to all pairs, does better, at 0.60. Pairs that reacted in the laboratory were left out, though some are allowed here, such as Ti on MgO. The angle was not scored, and the height and the barrier are unchecked. Three pairs that were found later, on Y₂O₃ and BaTiO₃, were missed by 0.4 to 0.6 J/m², and leave those figures nearly as they are. Only 16 of the listed crystals were compared, so the rest are unchecked, as are films of Sb, Bi and compounds.", "properties": {"work of adhesion": {"bar": "missed, with an error in a change of 0.73 J/m² where at most 0.45 was allowed, and 73% of signs right where 80% were needed", "least_change_taken_as_resolved": "0.8 J/m²"}}, "failed": {"a work of adhesion's change between two substrates": "an error in a change of 0.68 J/m², against a bar of 0.45 and 0.60 for predicting no change"}}, "work_of_adhesion_J_per_m2": 0.34, "work_to_part_J_per_m2": 0.34, "work_to_part_before_sides_relax_J_per_m2": 0.35, "work_to_part_by_PET_MAD_J_per_m2": 0.15, "given_back_as_sides_relax_J_per_m2": {"film": 0.01, "ceramic": 0.01}, "contact_angle_degrees": 83, "metal_surface_energy_J_per_m2": 0.3, "ceramic_surface_energy_mean_of_both_faces_J_per_m2": 1.24, "first_layer_above_highest_ceramic_atom_angstrom": 2.58, "first_layer_to_nearest_ceramic_atom": {"Sb–O": {"least_angstrom": 3.21, "mean_angstrom": 3.34, "film_atoms": 8, "film_atoms_near_the_least": 8, "near_means_within_angstrom": 0.35}, "Sb–Sc": {"least_angstrom": 3.44, "mean_angstrom": 3.81, "film_atoms": 8, "film_atoms_near_the_least": 4, "near_means_within_angstrom": 0.35}, "Sb–Si": {"least_angstrom": 3.96, "mean_angstrom": 4.09, "film_atoms": 8, "film_atoms_near_the_least": 7, "near_means_within_angstrom": 0.35}}, "in_the_top_angstrom_of_a_cell_of_the_bare_face": "2 O, 1 Sc and 1 Si", "area_angstrom2": 123.8, "film_principal_strains": [0.0024, -0.0485], "angle_as_laid_between_film_shortest_in_plane_bond_and_face_shortest_repeat_degrees": 9.0, "k_mesh": [3, 2, 1], "electron_barrier_with_HSE06_edges_eV": 2.12, "ceramic_HSE06_gap_on_its_mesh_eV": 6.42, "barrier_range_over_the_middle_atoms_eV": 0.24, "barrier_definition": "The bulk's HSE06 conduction edge, lined up on the electrostatic potential at the slab's middle atoms, less the slab's r²SCAN+rVV10 Fermi level. The range is the span of those atoms' line-ups. That span is between single sites of a thin, relaxed slab, and isn't the mean's error. In 173 test designs the innermost atoms alone moved the mean by at most about 0.25 eV.", "bulk_HSE06_and_r2SCAN_edges_seconds_on_16_CPUs": 15, "crystals": ["Sc₂Si₂O₇ is indexed in C2/m, with a = 6.503 Å, b = 8.477 Å, c = 4.677 Å, β = 102.8°, as DFT relaxed it. It started from the Crystallography Open Database's entry 1528085, which PET-MAD relaxed first.", "Sb is indexed in R-3m, with a = 4.328 Å, c = 11.344 Å, as DFT relaxed it. It started from the Crystallography Open Database's entry 9009655, which PET-MAD relaxed first."], "structure_relaxed_by_PET_MAD": {"cell_angstrom": [[3.24, 10.587, 0.0], [-10.071, 5.293, 0.0], [0.0, 0.0, 32.325]], "elements": ["O", "O", "O", "O", "O", "O", "O", "O", "O", "O", "Sc", "Sc", "Sc", "Sc", "Sc", "Si", "Si", "Si", "Si", "Si", "O", "O", "O", "O", "O", "O", "O", "O", "O", "O", "O", "O", "O", "O", "O", "Si", "Si", "Si", "Si", "Si", "Sc", "Sc", "Sc", "Sc", "Sc", "O", "O", "O", "O", "O", "O", "O", "O", "O", "O", "O", "O", "O", "O", "O", "O", "O", "O", "O", "O", "Sc", "Sc", "Sc", "Sc", "Sc", "Si", "Si", "Si", "Si", "Si", "O", "O", "O", "O", "O", "O", "O", "O", "O", "O", "O", "O", "O", "O", "O", "Si", "Si", "Si", "Si", "Si", "Sc", "Sc", "Sc", "Sc", "Sc", "O", "O", "O", "O", "O", "O", "O", "O", "O", "O", "Sb", "Sb", "Sb", "Sb", "Sb", "Sb", "Sb", "Sb", "Sb", "Sb", "Sb", "Sb", "Sb", "Sb", "Sb", "Sb", "Sb", "Sb", "Sb", "Sb", "Sb", "Sb", "Sb", "Sb", "Sb", "Sb", "Sb", "Sb", "Sb", "Sb", "Sb", "Sb", "Sb", "Sb", "Sb", "Sb", "Sb", "Sb", "Sb", "Sb", "Sb", "Sb", "Sb", "Sb", "Sb", "Sb", "Sb", "Sb"], "positions_angstrom": [[-3.613, 8.134, 5.71], [-4.331, 13.427, 5.71], [-8.29, 8.134, 5.71], [1.063, 8.134, 5.71], [-2.895, 2.841, 5.71], [-0.63, 5.862, 5.5], [-1.348, 11.156, 5.5], [-5.306, 5.862, 5.5], [-6.024, 11.156, 5.5], [0.089, 0.569, 5.5], [-2.76, 9.902, 6.15], [-6.718, 4.608, 6.15], [-7.436, 9.902, 6.15], [1.917, 9.902, 6.15], [-2.041, 4.608, 6.15], [-4.389, 6.877, 6.372], [-5.107, 12.171, 6.372], [-9.066, 6.877, 6.372], [0.288, 6.877, 6.372], [-0.43, 12.171, 6.372], [-3.303, 5.864, 7.137], [-4.021, 11.158, 7.137], [-7.979, 5.864, 7.137], [1.374, 5.864, 7.137], [0.656, 11.158, 7.137], [-5.322, 7.473, 7.575], [-6.04, 12.766, 7.575], [0.073, 2.179, 7.575], [-0.645, 7.473, 7.575], [-1.364, 12.766, 7.575], [-2.154, 9.6, 8.031], [-6.113, 4.307, 8.031], [-6.831, 9.6, 8.031], [2.522, 9.6, 8.031], [-1.436, 4.307, 8.031], [-1.263, 8.415, 8.72], [-5.221, 3.122, 8.72], [-5.94, 8.415, 8.72], [-6.658, 13.709, 8.72], [-0.545, 3.122, 8.72], [-2.869, 5.521, 9.165], [-3.587, 10.814, 9.165], [-7.545, 5.521, 9.165], [-8.264, 10.814, 9.165], [1.09, 10.814, 9.165], [-4.742, 9.096, 9.593], [-5.46, 14.39, 9.593], [0.653, 3.803, 9.593], [-0.065, 9.096, 9.593], [-4.024, 3.803, 9.593], [-2.212, 7.425, 9.595], [-2.93, 12.718, 9.595], [-6.888, 7.425, 9.595], [-7.607, 12.718, 9.595], [-1.494, 2.132, 9.595], [-4.264, 6.281, 10.602], [-4.987, 11.573, 10.599], [-8.938, 6.277, 10.607], [0.407, 6.284, 10.594], [-0.306, 11.569, 10.606], [-2.492, 9.958, 10.778], [-6.453, 4.67, 10.77], [-7.174, 9.96, 10.773], [2.186, 9.962, 10.776], [-1.782, 4.668, 10.766], [-3.594, 8.187, 11.09], [-4.318, 13.485, 11.082], [-8.275, 8.185, 11.087], [1.082, 8.191, 11.087], [-2.885, 2.895, 11.081], [-5.899, 10.608, 11.542], [-9.856, 5.32, 11.557], [-0.512, 5.326, 11.536], [-1.217, 10.604, 11.554], [-5.187, 5.328, 11.548], [-5.012, 9.417, 12.234], [-5.729, 14.724, 12.261], [0.375, 4.136, 12.228], [-0.327, 9.419, 12.253], [-4.301, 4.145, 12.252], [-1.044, 6.304, 12.702], [-1.749, 11.578, 12.724], [-5.73, 6.324, 12.697], [-6.426, 11.574, 12.72], [-0.322, 1.019, 12.711], [-3.109, 7.867, 13.145], [-3.827, 13.15, 13.101], [-7.811, 7.863, 13.14], [1.584, 7.86, 13.121], [-2.417, 2.56, 13.109], [-2.007, 6.866, 13.894], [-2.738, 12.162, 13.878], [-6.699, 6.874, 13.89], [-7.401, 12.153, 13.89], [-1.31, 1.584, 13.878], [-4.377, 9.142, 14.102], [-5.055, 14.402, 14.125], [0.998, 3.853, 14.09], [0.34, 9.118, 14.122], [-3.649, 3.828, 14.112], [-5.797, 7.889, 14.792], [-6.488, 13.15, 14.798], [-0.436, 2.621, 14.78], [-1.085, 7.858, 14.799], [-1.851, 13.181, 14.784], [-2.766, 5.59, 14.557], [-3.521, 10.907, 14.545], [-7.437, 5.591, 14.56], [-8.185, 10.894, 14.554], [1.181, 10.899, 14.551], [-2.46, 9.495, 17.414], [-4.096, 13.506, 17.405], [-8.347, 14.134, 17.371], [-1.634, 16.785, 17.415], [-5.776, 17.508, 17.429], [0.124, 12.891, 17.426], [-3.313, 20.75, 17.419], [-7.502, 21.393, 17.398], [-4.328, 11.082, 18.974], [-6.061, 15.03, 18.898], [-0.166, 10.407, 18.909], [-3.526, 18.332, 19.002], [-7.71, 19.006, 19.012], [-1.848, 14.372, 18.973], [-5.265, 22.311, 18.939], [0.637, 17.65, 18.954], [-0.285, 7.963, 21.533], [-1.992, 11.933, 21.533], [-6.174, 12.595, 21.533], [0.482, 15.242, 21.533], [-3.7, 15.903, 21.533], [-7.882, 16.565, 21.533], [-1.226, 19.212, 21.533], [-5.408, 19.873, 21.533], [-2.248, 9.507, 23.043], [-3.956, 13.477, 23.043], [-8.137, 14.139, 23.043], [-1.482, 16.786, 23.043], [-5.664, 17.447, 23.043], [0.226, 12.815, 23.043], [-3.189, 20.756, 23.043], [-7.371, 21.417, 23.043], [-4.211, 11.051, 25.314], [-5.919, 15.021, 25.314], [-0.029, 10.389, 25.314], [-3.445, 18.329, 25.314], [-7.627, 18.991, 25.314], [-1.737, 14.359, 25.314], [-5.153, 22.3, 25.314], [0.737, 17.668, 25.314], [-0.285, 7.963, 26.825], [-1.992, 11.933, 26.825], [-6.174, 12.595, 26.825], [0.482, 15.242, 26.825], [-3.7, 15.903, 26.825], [-7.882, 16.565, 26.825], [-1.226, 19.212, 26.825], [-5.408, 19.873, 26.825]]}, "structure_relaxed_by_DFT": {"cell_angstrom": [[3.24, 10.587, 0.0], [-10.071, 5.293, 0.0], [0.0, 0.0, 32.325]], "elements": ["O", "O", "O", "O", "O", "O", "O", "O", "O", "O", "Sc", "Sc", "Sc", "Sc", "Sc", "Si", "Si", "Si", "Si", "Si", "O", "O", "O", "O", "O", "O", "O", "O", "O", "O", "O", "O", "O", "O", "O", "Si", "Si", "Si", "Si", "Si", "Sc", "Sc", "Sc", "Sc", "Sc", "O", "O", "O", "O", "O", "O", "O", "O", "O", "O", "O", "O", "O", "O", "O", "O", "O", "O", "O", "O", "Sc", "Sc", "Sc", "Sc", "Sc", "Si", "Si", "Si", "Si", "Si", "O", "O", "O", "O", "O", "O", "O", "O", "O", "O", "O", "O", "O", "O", "O", "Si", "Si", "Si", "Si", "Si", "Sc", "Sc", "Sc", "Sc", "Sc", "O", "O", "O", "O", "O", "O", "O", "O", "O", "O", "Sb", "Sb", "Sb", "Sb", "Sb", "Sb", "Sb", "Sb", "Sb", "Sb", "Sb", "Sb", "Sb", "Sb", "Sb", "Sb", "Sb", "Sb", "Sb", "Sb", "Sb", "Sb", "Sb", "Sb", "Sb", "Sb", "Sb", "Sb", "Sb", "Sb", "Sb", "Sb", "Sb", "Sb", "Sb", "Sb", "Sb", "Sb", "Sb", "Sb", "Sb", "Sb", "Sb", "Sb", "Sb", "Sb", "Sb", "Sb"], "positions_angstrom": [[-3.613, 8.134, 5.71], [-4.331, 13.427, 5.71], [-8.29, 8.134, 5.71], [1.063, 8.134, 5.71], [-2.895, 2.841, 5.71], [-0.63, 5.862, 5.5], [-1.348, 11.156, 5.5], [-5.306, 5.862, 5.5], [-6.024, 11.156, 5.5], [0.089, 0.569, 5.5], [-2.76, 9.902, 6.15], [-6.718, 4.608, 6.15], [-7.436, 9.902, 6.15], [1.917, 9.902, 6.15], [-2.041, 4.608, 6.15], [-4.389, 6.877, 6.372], [-5.107, 12.171, 6.372], [-9.066, 6.877, 6.372], [0.288, 6.877, 6.372], [-0.43, 12.171, 6.372], [-3.303, 5.864, 7.137], [-4.021, 11.158, 7.137], [-7.979, 5.864, 7.137], [1.374, 5.864, 7.137], [0.656, 11.158, 7.137], [-5.322, 7.473, 7.575], [-6.04, 12.766, 7.575], [0.073, 2.179, 7.575], [-0.645, 7.473, 7.575], [-1.364, 12.766, 7.575], [-2.154, 9.6, 8.031], [-6.113, 4.307, 8.031], [-6.831, 9.6, 8.031], [2.522, 9.6, 8.031], [-1.436, 4.307, 8.031], [-1.263, 8.415, 8.72], [-5.221, 3.122, 8.72], [-5.94, 8.415, 8.72], [-6.658, 13.709, 8.72], [-0.545, 3.122, 8.72], [-2.869, 5.521, 9.165], [-3.587, 10.814, 9.165], [-7.545, 5.521, 9.165], [-8.264, 10.814, 9.165], [1.09, 10.814, 9.165], [-4.742, 9.096, 9.593], [-5.46, 14.39, 9.593], [0.653, 3.803, 9.593], [-0.065, 9.096, 9.593], [-4.024, 3.803, 9.593], [-2.212, 7.425, 9.595], [-2.93, 12.718, 9.595], [-6.888, 7.425, 9.595], [-7.607, 12.718, 9.595], [-1.494, 2.132, 9.595], [-4.264, 6.281, 10.578], [-4.985, 11.572, 10.571], [-8.939, 6.278, 10.586], [0.41, 6.284, 10.58], [-0.306, 11.569, 10.58], [-2.488, 9.955, 10.759], [-6.45, 4.668, 10.753], [-7.17, 9.955, 10.755], [2.188, 9.96, 10.759], [-1.779, 4.67, 10.757], [-3.6, 8.189, 11.099], [-4.327, 13.489, 11.088], [-8.281, 8.187, 11.097], [1.074, 8.196, 11.099], [-2.894, 2.899, 11.091], [-5.9, 10.618, 11.529], [-9.86, 5.328, 11.548], [-0.512, 5.331, 11.534], [-1.219, 10.612, 11.542], [-5.189, 5.336, 11.538], [-5.008, 9.44, 12.232], [-5.727, 14.743, 12.255], [0.378, 4.148, 12.226], [-0.326, 9.439, 12.249], [-4.301, 4.164, 12.249], [-1.04, 6.333, 12.679], [-1.761, 11.625, 12.672], [-5.741, 6.37, 12.647], [-6.436, 11.628, 12.664], [-0.339, 1.058, 12.667], [-3.114, 7.886, 13.122], [-3.84, 13.172, 13.078], [-7.827, 7.878, 13.124], [1.572, 7.887, 13.108], [-2.438, 2.574, 13.092], [-2.01, 6.886, 13.872], [-2.745, 12.186, 13.846], [-6.701, 6.896, 13.861], [-7.401, 12.178, 13.86], [-1.321, 1.604, 13.851], [-4.372, 9.156, 14.117], [-5.05, 14.416, 14.14], [0.997, 3.868, 14.11], [0.338, 9.132, 14.144], [-3.649, 3.843, 14.134], [-5.808, 7.914, 14.755], [-6.491, 13.166, 14.768], [-0.458, 2.647, 14.741], [-1.097, 7.877, 14.776], [-1.867, 13.202, 14.752], [-2.773, 5.616, 14.522], [-3.525, 10.932, 14.498], [-7.424, 5.609, 14.523], [-8.181, 10.917, 14.504], [1.18, 10.92, 14.521], [-2.482, 9.487, 17.343], [-4.09, 13.5, 17.326], [-8.352, 14.12, 17.28], [-1.629, 16.782, 17.39], [-5.763, 17.539, 17.392], [0.131, 12.916, 17.354], [-3.323, 20.734, 17.393], [-7.498, 21.387, 17.342], [-4.332, 11.09, 18.916], [-6.074, 15.033, 18.806], [-0.176, 10.419, 18.804], [-3.518, 18.33, 18.997], [-7.716, 19.015, 18.976], [-1.859, 14.361, 18.924], [-5.27, 22.315, 18.889], [0.648, 17.649, 18.914], [-0.28, 7.959, 21.423], [-1.987, 11.93, 21.423], [-6.169, 12.591, 21.423], [0.487, 15.238, 21.423], [-3.695, 15.9, 21.423], [-7.877, 16.561, 21.423], [-1.221, 19.208, 21.423], [-5.403, 19.87, 21.423], [-2.243, 9.503, 22.933], [-3.951, 13.473, 22.933], [-8.132, 14.135, 22.933], [-1.477, 16.782, 22.933], [-5.658, 17.444, 22.933], [0.231, 12.812, 22.933], [-3.184, 20.752, 22.933], [-7.366, 21.414, 22.933], [-4.206, 11.047, 25.204], [-5.914, 15.017, 25.204], [-0.024, 10.386, 25.204], [-3.44, 18.326, 25.204], [-7.622, 18.987, 25.204], [-1.732, 14.356, 25.204], [-5.148, 22.296, 25.204], [0.742, 17.664, 25.204], [-0.28, 7.959, 26.714], [-1.987, 11.93, 26.714], [-6.169, 12.591, 26.714], [0.487, 15.238, 26.714], [-3.695, 15.9, 26.714], [-7.877, 16.561, 26.714], [-1.221, 19.208, 26.714], [-5.403, 19.87, 26.714]]}, "run_times": ["search of a film's placings with PET-MAD (158 atoms): 168 s on 16 vCPUs (AMD EPYC).", "r²SCAN+rVV10 relaxation of a slab, 5 runs (48 to 158 atoms): 24 to 1,436 s each on 16 vCPUs (AMD EPYC, Intel Xeon).", "r²SCAN+rVV10 levels of a slab (158 atoms): 100 s on 16 vCPUs (AMD EPYC)."]}